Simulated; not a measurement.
{"material": "amorphous SiO₂/largely crystalline HfO₂ with an oxide layer of 50% Ba and 50% Ga", "family": "dipole layers between amorphous silica and largely crystalline hafnia", "design": {"dopant": "Ga", "codopant": "Ba", "share": 50}, "added_cations_1e14_per_cm2": {"Ba": 3.63, "Ga": 3.63}, "method": "Learned potentials made this structure. NEP89 quenched the two films, and PET-MAD relaxed them, and then, with every mass set to 25 u, melted the middle of the stack at 5000 K, held it at 3200 K for 4.5 ps, cooled it to 1400 K in 9 ps and then to 100 K, and relaxed it. r²SCAN at 500 eV (PAW, Γ point, dipole correction) then relaxed it for up to 12 steps, towards 0.12 eV/Å. Atoms tagged 0 stayed where the potentials put them, and those tagged 2 moved as one body. The undoped stacks' and crystalline oxides' values were calculated beforehand in the DFT code, with the same PAW files. A threshold shift is the vacuum step of a blank, which is the same stack with a layer of HfO₂, less this stack's.", "check_against_measurements": "This method missed its check: for six elements, differences between mean shifts were 0.32 V off, where 0.25 was allowed and predicting no change gives 0.44. That supports a large change's direction, and not its size. The other quantities are unchecked. No measured shift was compared for Ba. No measured shift was compared for Ga.", "limits": "There is no silicon channel, gate metal or fixed charge, and the layer was put at the interface by hand. The potentials have no explicit long-range electrostatics. PET-MAD's energies favour large dipoles more than r²SCAN's do, so it probably exaggerates differences between layers. The slab's free faces can set its gap. The melt's height is fixed by an assumed volume for each oxide, which the added thickness mostly repeats.", "note": "This is one small glass. Its step scatters from glass to glass by 0.6 to 1.2 V, depending on the layer, so only the mean of many is a prediction. A state's shares are as the DFT code divides it among the atoms, and another division would give other shares.", "zero_of_the_shifts": "The blank only adds HfO₂ to HfO₂, which should shift nothing, yet its vacuum step lies 0.26 ± 0.05 V from that of the stack with no layer, for an unknown cause. So the zero of these shifts is unsure by about that much, and those from the blank were mostly more negative than the measured ones.", "threshold_shift_of_all_cells_V": {"mean": -0.695, "standard_error": 0.082, "cells": 128, "mean_from_the_stack_with_no_layer": -0.43}, "r2SCAN": {"vacuum_step_hafnia_less_silica_eV": -0.649, "slab_gap_eV": 3.476, "highest_filled_state_shares": {"Si": 0.0, "O": 0.95, "Hf": 0.05, "Ba": 0.0, "Ga": 0.0}, "lowest_empty_state_shares": {"Si": 0.0, "O": 0.41, "Hf": 0.59, "Ba": 0.0, "Ga": 0.0}, "threshold_shift_V": -0.511, "largest_force_left_eV_per_angstrom": 0.081, "dopants": {"Ba": {"effective_coordination_number": 5.25, "oxygen_bond_angstrom": 2.693, "share_of_its_oxygens_on_Si": 0.65, "share_of_its_oxygens_on_Hf": 0.45}, "Ga": {"effective_coordination_number": 4.74, "oxygen_bond_angstrom": 1.925, "share_of_its_oxygens_on_Si": 0.29, "share_of_its_oxygens_on_Hf": 0.71}}, "Si_O_Si_bridges": 43, "oxygens_on_one_Si": 11, "O_O_bonds": 0}, "structure_from_the_learned_potentials": {"cell_angstrom": [10.5, 10.5, 29.0], "elements": "Si Si O O Si O Si O Si Si O O O O O O Si O O Si O O Si O O O O O Si O O O O Si O O Si Si O O Si O Si Si O O Si Si O O O O O O Si O O O O O O O Si O O Si O Si Si O O Si O O O O O O Hf O Hf O O O Hf O O O O O O O Hf O O Hf O O O Hf O Hf Hf Hf Hf O Hf O Hf Hf O Hf O O O O O Hf O O Hf Hf O O Hf Hf O O O O O O O O O Hf Hf O O O Hf O Hf Hf Ba O Ga Ba Ba O O Ga O Ga O O O Ba O Ga O O", "tags": "010100001110000111011110010011111110011000011100010101100011100111101110222111122111211111221222111121221221211221212112212121111211122211211112111111111111111111", "positions_angstrom": [[4.026, 0.804, 5.997], [8.574, 4.464, 9.346], [7.85, 9.579, 5.151], [7.93, 5.88, 9.706], [6.425, 9.243, 5.909], [7.815, 1.216, 8.365], [9.622, 6.257, 5.826], [5.628, 2.714, 8.645], [4.84, 8.17, 10.481], [2.655, 2.226, 11.055], [3.37, 5.43, 12.996], [0.784, 2.546, 5.306], [5.471, 4.987, 5.358], [0.204, 5.222, 5.126], [9.85, 6.064, 7.445], [6.095, 7.717, 9.535], [7.218, 2.62, 8.746], [1.838, 9.495, 8.88], [6.724, 6.075, 7.418], [6.502, 6.276, 8.999], [10.183, 4.458, 9.519], [3.55, 3.533, 10.137], [1.894, 4.864, 12.878], [9.876, 7.841, 5.48], [8.093, 5.905, 5.317], [4.832, 9.761, 10.847], [2.8, 4.302, 5.246], [1.184, 4.244, 7.319], [6.144, 7.552, 12.979], [7.854, 3.209, 10.223], [1.364, 6.566, 8.888], [2.128, 1.647, 9.524], [1.438, 4.847, 14.474], [4.562, 3.935, 8.973], [5.468, 5.152, 9.597], [3.598, 0.368, 7.531], [8.024, 10.09, 8.275], [2.031, 7.996, 9.506], [4.886, 7.359, 11.89], [4.524, 2.376, 5.841], [1.084, 0.961, 5.61], [5.212, 10.276, 5.525], [9.383, 9.387, 5.721], [8.484, 9.001, 11.324], [0.744, 5.774, 12.111], [4.148, 1.673, 11.64], [1.238, 4.073, 5.707], [2.177, 0.593, 8.32], [4.113, 4.438, 7.498], [6.069, 0.36, 13.055], [6.049, 7.687, 5.51], [3.626, 7.715, 9.522], [2.629, 0.649, 5.129], [8.286, 9.455, 9.742], [0.419, 4.968, 15.751], [6.734, 9.429, 7.511], [9.28, 9.691, 7.326], [1.032, 0.646, 7.197], [8.041, 3.792, 7.942], [1.891, 3.458, 12.001], [1.638, 8.06, 11.069], [10.432, 10.447, 5.028], [4.257, 4.004, 5.941], [8.726, 10.381, 12.114], [6.584, 6.103, 13.511], [0.586, 7.412, 12.11], [1.661, 1.063, 11.891], [0.467, 5.274, 8.339], [4.702, 0.213, 12.18], [9.651, 7.882, 11.51], [0.987, 7.891, 13.601], [6.55, 6.152, 5.824], [5.533, 9.831, 23.16], [7.999, 8.412, 21.817], [2.983, 9.955, 23.273], [1.864, 2.004, 14.794], [9.586, 3.181, 18.978], [0.237, 1.324, 21.195], [10.402, 1.662, 15.626], [0.006, 9.982, 23.316], [9.835, 1.408, 22.963], [1.735, 6.149, 19.475], [0.222, 8.246, 21.197], [6.975, 10.388, 15.583], [9.602, 4.746, 22.83], [3.728, 8.697, 18.705], [10.152, 6.396, 15.615], [9.594, 6.725, 18.885], [3.836, 1.126, 18.059], [0.225, 4.882, 21.182], [3.094, 6.612, 23.201], [8.023, 4.56, 21.646], [5.409, 1.584, 19.272], [0.598, 3.071, 23.11], [8.468, 6.438, 23.291], [6.754, 10.016, 21.59], [6.944, 2.895, 19.766], [4.466, 3.453, 19.261], [5.467, 5.026, 21.223], [2.996, 4.669, 18.542], [5.562, 1.356, 21.354], [5.451, 7.908, 19.061], [4.238, 8.294, 22.712], [1.928, 3.067, 21.584], [7.614, 10.158, 17.547], [2.751, 8.321, 21.297], [1.639, 10.018, 21.667], [7.286, 4.463, 17.59], [4.29, 1.108, 22.964], [0.082, 1.345, 18.964], [9.254, 10.234, 19.15], [9.66, 8.087, 22.868], [0.408, 6.498, 23.172], [5.464, 8.294, 21.084], [2.828, 4.86, 21.357], [1.273, 1.195, 17.303], [5.815, 1.798, 23.972], [6.129, 4.72, 19.25], [6.51, 8.46, 17.516], [8.685, 3.018, 23.672], [6.964, 6.386, 21.774], [0.029, 5.024, 19.109], [8.073, 0.928, 22.242], [1.639, 3.264, 19.498], [4.357, 4.995, 22.866], [10.375, 8.476, 15.275], [1.202, 8.555, 17.136], [10.004, 3.64, 15.682], [3.646, 9.946, 15.956], [3.514, 3.072, 23.035], [1.345, 10.084, 19.485], [6.944, 6.539, 19.737], [4.628, 6.016, 18.509], [5.586, 6.824, 23.148], [2.768, 1.203, 21.443], [1.721, 6.522, 21.603], [3.332, 2.081, 16.231], [6.412, 10.147, 19.532], [6.046, 4.351, 23.652], [1.078, 4.964, 17.276], [2.664, 9.921, 17.712], [4.776, 1.762, 15.035], [10.356, 8.544, 18.712], [6.875, 2.865, 22.732], [3.317, 7.337, 14.811], [8.716, 8.734, 14.352], [7.979, 2.813, 18.032], [7.532, 6.595, 15.99], [9.819, 2.158, 11.91], [5.595, 8.397, 14.261], [9.008, 1.424, 14.248], [7.953, 10.404, 13.918], [3.617, 10.142, 13.287], [5.207, 10.398, 14.904], [9.188, 8.867, 17.015], [9.161, 1.384, 17.248], [6.644, 1.497, 17.694], [5.366, 4.133, 12.456], [3.423, 3.947, 16.754], [2.007, 0.509, 13.625], [7.177, 8.324, 11.984], [0.679, 10.295, 14.754]]}, "structure_after_r2SCAN": {"cell_angstrom": [10.5, 10.5, 29.0], "elements": "Si Si O O Si O Si O Si Si O O O O O O Si O O Si O O Si O O O O O Si O O O O Si O O Si Si O O Si O Si Si O O Si Si O O O O O O Si O O O O O O O Si O O Si O Si Si O O Si O O O O O O Hf O Hf O O O Hf O O O O O O O Hf O O Hf O O O Hf O Hf Hf Hf Hf O Hf O Hf Hf O Hf O O O O O Hf O O Hf Hf O O Hf Hf O O O O O O O O O Hf Hf O O O Hf O Hf Hf Ba O Ga Ba Ba O O Ga O Ga O O O Ba O Ga O O", "tags": "010100001110000111011110010011111110011000011100010101100011100111101110222111122111211111221222111121221221211221212112212121111211122211211112111111111111111111", "positions_angstrom": [[4.026, 0.804, 5.997], [8.566, 4.472, 9.328], [7.85, 9.579, 5.151], [7.958, 5.898, 9.686], [6.425, 9.243, 5.909], [7.815, 1.216, 8.365], [9.622, 6.257, 5.826], [5.628, 2.714, 8.645], [4.827, 8.235, 10.31], [2.703, 2.289, 10.91], [3.542, 5.249, 12.78], [0.784, 2.546, 5.306], [5.471, 4.987, 5.358], [0.204, 5.222, 5.126], [9.85, 6.064, 7.445], [6.118, 7.73, 9.468], [7.213, 2.626, 8.736], [1.822, 9.52, 8.844], [6.724, 6.075, 7.418], [6.516, 6.273, 8.995], [10.176, 4.442, 9.5], [3.484, 3.595, 10.03], [2.013, 4.851, 12.647], [9.876, 7.841, 5.48], [8.093, 5.905, 5.317], [4.864, 9.848, 10.556], [2.8, 4.302, 5.246], [1.184, 4.244, 7.319], [6.099, 7.597, 12.815], [7.841, 3.225, 10.204], [1.362, 6.577, 8.855], [2.074, 1.726, 9.424], [1.538, 4.983, 14.232], [4.587, 3.965, 8.967], [5.496, 5.16, 9.595], [3.598, 0.368, 7.531], [8.024, 10.09, 8.275], [2.057, 8.009, 9.41], [4.802, 7.541, 11.776], [4.524, 2.376, 5.841], [1.084, 0.961, 5.61], [5.212, 10.276, 5.525], [9.383, 9.387, 5.721], [8.548, 8.928, 11.239], [0.925, 5.83, 11.891], [4.229, 1.758, 11.419], [1.238, 4.073, 5.707], [2.177, 0.593, 8.32], [4.113, 4.438, 7.498], [6.166, 0.463, 12.725], [6.049, 7.687, 5.51], [3.65, 7.745, 9.323], [2.629, 0.649, 5.129], [8.322, 9.379, 9.674], [0.456, 5.106, 15.434], [6.734, 9.429, 7.511], [9.28, 9.691, 7.326], [1.032, 0.646, 7.197], [8.043, 3.789, 7.922], [1.83, 3.436, 11.832], [1.752, 8.143, 10.981], [10.432, 10.447, 5.028], [4.257, 4.004, 5.941], [8.803, 10.344, 11.939], [6.433, 6.145, 13.402], [0.711, 7.443, 11.986], [1.806, 1.038, 11.717], [0.467, 5.274, 8.339], [4.782, 0.287, 11.891], [9.744, 7.844, 11.416], [1.12, 7.937, 13.466], [6.55, 6.152, 5.824], [5.603, 10.049, 22.754], [8.069, 8.63, 21.412], [3.053, 10.173, 22.867], [1.933, 2.127, 14.466], [9.634, 3.377, 18.581], [0.305, 1.555, 20.795], [10.449, 1.815, 15.269], [0.076, 10.2, 22.91], [9.905, 1.626, 22.557], [1.799, 6.352, 19.078], [0.273, 8.441, 20.772], [6.995, 10.571, 15.27], [9.672, 4.964, 22.424], [3.747, 8.843, 18.312], [10.165, 6.512, 15.327], [9.629, 6.883, 18.565], [3.875, 1.283, 17.727], [0.308, 5.08, 20.788], [3.164, 6.83, 22.795], [8.093, 4.778, 21.24], [5.459, 1.787, 18.884], [0.668, 3.289, 22.704], [8.538, 6.656, 22.885], [6.824, 10.234, 21.184], [7.002, 3.109, 19.383], [4.523, 3.649, 18.862], [5.534, 5.239, 20.812], [3.053, 4.857, 18.15], [5.633, 1.574, 20.948], [5.481, 8.091, 18.671], [4.308, 8.512, 22.306], [1.998, 3.285, 21.178], [7.648, 10.337, 17.228], [2.821, 8.539, 20.891], [1.709, 10.236, 21.261], [7.32, 4.622, 17.172], [4.36, 1.326, 22.558], [0.126, 1.541, 18.599], [9.296, 10.439, 18.849], [9.73, 8.305, 22.462], [0.478, 6.716, 22.766], [5.523, 8.519, 20.68], [2.898, 5.077, 20.951], [1.328, 1.383, 16.953], [5.886, 2.016, 23.566], [6.183, 4.912, 18.843], [6.502, 8.673, 17.13], [8.755, 3.236, 23.266], [7.034, 6.604, 21.368], [0.091, 5.204, 18.739], [8.144, 1.146, 21.836], [1.703, 3.469, 19.103], [4.427, 5.213, 22.46], [10.439, 8.59, 15.058], [1.216, 8.698, 16.864], [10.044, 3.784, 15.354], [3.61, 10.172, 15.601], [3.584, 3.29, 22.629], [1.396, 10.291, 19.128], [6.987, 6.737, 19.317], [4.681, 6.208, 18.063], [5.656, 7.042, 22.742], [2.838, 1.421, 21.037], [1.791, 6.74, 21.197], [3.383, 2.222, 15.902], [6.463, 10.353, 19.13], [6.116, 4.569, 23.246], [1.158, 5.119, 16.929], [2.671, 10.085, 17.369], [4.831, 1.909, 14.68], [10.385, 8.718, 18.447], [6.945, 3.083, 22.326], [3.443, 7.181, 14.595], [8.774, 8.847, 14.144], [8.036, 2.995, 17.637], [7.571, 6.796, 15.716], [9.967, 2.01, 11.491], [5.635, 8.509, 14.091], [9.046, 1.58, 13.905], [8.018, 10.515, 13.676], [3.757, 10.206, 13.039], [5.229, 10.46, 14.575], [9.205, 9.012, 16.763], [9.213, 1.536, 16.888], [6.688, 1.708, 17.31], [5.571, 3.743, 12.878], [3.518, 4.109, 16.356], [2.129, 0.518, 13.448], [7.229, 8.25, 11.855], [0.71, 10.407, 14.496]]}, "run_times": ["melt and quench of 2 cells with the learned potential PET-MAD, 64 runs (162 atoms): 2,363 to 5,085 s each on 4 vCPUs (AMD EPYC, Intel Xeon).", "r²SCAN relaxation, 128 runs (162 atoms): 105 to 721 s each on 16 vCPUs (AMD EPYC, Intel Xeon).", "HSE06 single point, 4 runs (162 atoms): 420 to 1,134 s each on 16 vCPUs (AMD EPYC, Intel Xeon)."]}